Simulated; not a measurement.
{"formula": "CuInO2", "space_group": "R-3m", "property": "the optical frequencies, with the atoms that move in each", "method": {"name": "lattice dynamics at Γ, starting from the crystal as relaxed in MS2", "program": "VASP 6.6.1", "run_in": "MS2", "as_run": ["VASP calculated the vibrations at Γ from displacements in MS2, for the relaxed crystal."], "in_general": "The harmonic frequencies at the zone centre of the primitive cell are calculated in the ground state's own method and magnetic order, for a metal or an insulator. They leave out the longitudinal shift, anharmonicity and the rest of the zone, so they can't show that a crystal is stable. Against 15 or more crystals' measurements, r²SCAN's and HSE06's highest frequency was typically 2 or 3% off, more if soft. Our DFT code gives the force constants, or VASP the forces on displaced atoms, from which our own scripts take them. The scripts impose the crystal's symmetry and the acoustic sum rule, and find the modes."}, "notes": ["VASP calculated the vibrations at Γ from displacements in MS2, for the relaxed crystal."], "values": {"lowest_optical_vibration_at_Γ_in_cm⁻¹": 128, "highest_vibration_at_Γ_without_the_longitudinal_shift_in_cm⁻¹": 664}, "structure": {"cell": {"a": 3.31, "c": 17.284}, "sites": [["Cu", "3a", 0, 0, 0], ["In", "3b", 0, 0, 0.5], ["O", "6c", 0, 0, 0.1057]], "relaxed_in": "MS2", "starting_structure": "a measured one from the Crystallography Open Database"}, "notes_on_the_results": {"notes": ["Optical vibrations at Γ in cm⁻¹, each with the element that has the largest share of its kinetic energy: 128 (×2, 68% Cu), 265 (48% Cu), 345 (×2, 100% O), 380 (×2, 84% O), 617 (77% O), 664 (100% O). In a polar crystal these are the transverse frequencies.", "Each element's frequency in cm⁻¹, if one of its atoms moved in every primitive cell, all in step, with the other atoms held, as a root mean square over sites and directions: Cu 220, In 172 and O 450. That leaves out the forces between an atom and its own copies, the nearest 3.3 Å away, so an atom that moved alone could be far faster. The root mean square of all the frequencies at Γ, with the three acoustic ones as zero, is 348 cm⁻¹."]}, "run_times": {"this_calculation": ["VASP, MS2 forces in one displaced cell for Γ phonons, 6 runs (4 atoms, 500 k-points): 76 s to 2.4 min each on 16 vCPUs, summing to 9.8 min."]}}